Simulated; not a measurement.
{"formula": "CsLi2Br3", "space_group": "Pbcn", "property": "relaxed structure and formation energy", "method": {"name": "r²SCAN+rVV10", "program": "dft"}, "notes": ["A learned potential took the relaxation's first steps, and DFT finished it. No distortion of lower symmetry was looked for, except any that an order of spins or orbitals brings, so the crystal may be unstable against one.", "The hull is built from a list of measured and predicted phases of these elements, in the same method. Most of those were relaxed by a learned potential and then loosely by DFT, which in a few left the potential's cell as it was.", "A label such as Br1 counts that element's sites, in the structure's order.", "The formation energy is relative to bcc Cs, bcc Li and solid Br₂.", "The gap of a halide in r²SCAN+rVV10 is typically 25 to 35% too narrow, by our tests."], "structure": {"cell": {"a": 13.015, "b": 7.729, "c": 7.163}, "sites": [["Cs", "4c", 0, 0.1937, 0.25], ["Li", "8d", 0.1875, 0.3514, 0.7322], ["Br", "4c", 0, 0.6773, 0.25], ["Br", "8d", 0.2378, 0.0941, 0.5465]], "relaxed_in": "r²SCAN+rVV10", "before_relaxation": {"source": "a guess, made by putting other elements into another crystal's structure, and relaxing or resizing it with learned potentials", "space_group": "Pbcn", "cell": {"a": 13.218, "b": 7.891, "c": 7.249}, "sites": [["Cs", "4c", 0, 0.2026, 0.25], ["Li", "8d", 0.1857, 0.3547, 0.7421], ["Br", "4c", 0, 0.6932, 0.25], ["Br", "8d", 0.2496, 0.1055, 0.5642]]}}, "values": {"formation_energy_eV_per_atom": -1.837, "energy_above_hull_meV_per_atom": 7, "cohesive_energy_eV_per_atom": 3.25, "band_gap_eV": 5.2, "gap_is_direct": true, "least_direct_gap_eV": 5.2, "density_g_per_cm3": 3.56, "volume_Å3_per_atom": 30.02, "magnetic_order": "none", "dimensions_of_bonding": 3, "is_polar": false, "nearest_neighbours_Å": {"Li–Br": 2.45, "Cs–Br": 3.72}, "neighbours": {"Cs": "10 Br at 3.72 to 4.08 Å and 2 Li at 4.08 Å", "Li": "4 Br at 2.45 to 2.50 Å [LiBr₄ tetrahedron, angles 102 to 121°]", "Br1": "2 Li at 2.45 Å (170° apart) and 4 Cs (2 at 3.72, 1 at 3.74 and 1 at 3.99 Å)", "Br2": "3 Li (1 at 2.48, 1 at 2.49 and 1 at 2.50 Å) and 3 Cs (1 at 3.83, 1 at 4.06 and 1 at 4.08 Å)"}, "lowest_mixture_of_other_formulas": [{"formula": "Cs3Li2Br5", "space_group": "Imm2", "share_of_atoms": 0.556, "formation_energy_eV_per_atom": -1.931, "structure_is_from": "the Materials Project"}, {"formula": "LiBr", "space_group": "Fm-3m", "share_of_atoms": 0.444, "formation_energy_eV_per_atom": -1.736, "structure_is_from": "the Materials Project"}], "energy_above_that_mixture_meV_per_atom": 7}, "notes_on_the_results": {"notes": ["Through its 4 Br, Li shares corners with 7 Li (Li–Br–Li 115 to 170°). That count leaves out Cs.", "Another structure of this formula, one from the Materials Project in space group Immm, lies 4 meV per atom below the crystal, which counts as a tie, and its volume is about 5% smaller.", "No moments survive from a start with parallel spins.", "The band gap is direct, at Γ. The valence bands are as high at the zone-boundary point k = (0.5, 0, 0), to within 0.01 eV. Here k is in the reciprocal axes of the conventional cell."], "on_the_method": {"known_error": "On compounds with a large volume per atom in our tests, it missed measured formation enthalpies by 0.06 eV per atom and volumes by 1.7% on average. Its competing phases and elements may have used any of our builds. Put on one zero, their energies agreed within 0.13 meV per atom in nine of ten, but about one magnetic run in fifty ended in another state."}}, "run_times": {"relaxation_and_ground_state": ["The learned potential PET-MAD, first guess at the structure, which DFT may not use (24 atoms): 16 s on 4 vCPUs (AMD EPYC).", "r²SCAN+rVV10 single point, 2 runs (24 atoms): 13 s (18 k-points, spin-polarised) and 16 s (72 k-points) on 16 vCPUs (Intel Xeon).", "r²SCAN+rVV10 relaxation (24 atoms, 18 k-points, 5 steps): 11 s on 16 vCPUs (Intel Xeon).", "r²SCAN+rVV10 single point with band energies, 2 runs (24 atoms, 18 k-points): 6 s (bands at 37 k-points) and 16 s (bands at 15 k-points) on 16 vCPUs.", "Together these used 18 vCPU-minutes."]}}